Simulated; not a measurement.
{"reaction": "[Cr(H₂O)₆]³⁺ + C₂H₈N₂ ⇌ [Cr(C₂H₈N₂)(H₂O)₄]³⁺ + 2 H₂O", "what": "Binding of C₂H₈N₂, to give Cr(III) with 1 × ethylenediamine, at a net charge of +3", "ligand": {"name": "ethylenediamine", "as_a_neutral_molecule": "C₂H₈N₂", "SMILES_without_its_movable_protons,_and_with_its_donors_numbered": "[NH2:1]CC[NH2:2]"}, "about": "An equilibrium in water at 25 °C and infinite dilution, of the sort that decides what wet etches, cleans and polishes dissolve and keep in solution. A complex here has one central atom, and is given in its lowest form found, with whatever number of bound waters that has. Ions and ligands are crossed to fill series, so many of these species would really precipitate, polymerise or react further, or form too slowly to be seen, and none of that is considered.", "series": ["Binding of C₂H₈N₂, to give M(III) with 1 × ethylenediamine, at a net charge of +3", "Binding of L, with a charge of 0, to give Cr(III) with 1 × L, at a net charge of +3", "Binding of C₂H₈N₂, to give Cr(III) with n × ethylenediamine, at a net charge of +3"], "method": {"solvent": "There are two models of the water, both inside a continuum. The fuller one gives each solute 12 explicit outer waters, beyond any that are bound to its centre. The other has no outer waters. The continuum has no hydrogen bonds, and hydrates small or highly charged ions too weakly, so without outer waters a reaction that neutralises charge is often too favourable by many powers of ten.", "structures": "The learned potential OrbMol-v2, with a cheap continuum and corrections from DFT, searched the number of bound waters, the donors, the protons' places, the shape and the conformation. The lowest forms were then relaxed in B3LYP-D4 by PySCF, in C-PCM water with SMD's radii, with def2-SVP on H to F, def2-TZVP on heavier atoms (less the main groups' f functions), and diffuse functions on N, chalcogens and halogens. They were ranked by their free energy in ωB97M-V, the main method, less 8 kJ/mol for each bound water, which is our estimate of its gain from outer waters. The lowest was given outer waters, as were any close second and any likely form with one or two more bound waters, which may last only among outer ones. The lowest of those was then taken, by that method and the potential's vibrations, or by DFT's own where those were in doubt. It's used in every method. The model with no outer waters uses the form from which that cluster was begun, which needn't be its own lowest. Except under its clusters, a species is described below as it is with no outer waters.", "outer_waters": "The learned potential searched about 250 arrangements of the outer waters on that form, and B3LYP-D4 relaxed the whole of the likeliest cluster in which the solute keeps its protons and ligands. Its vibrations are from one-sided differences of DFT's forces, less the potential's estimate of their anharmonic error. A solute X has the chemical potential of X(H₂O)₁₂, less that of (H₂O)₁₂ at a twelfth of the liquid's concentration. One minimum so stands for the liquid's many arrangements. Bound waters may come off as it relaxes, which leaves more than 12 outer ones, and those further ones are subtracted at water's own chemical potential. The solute's conformation isn't searched again among the waters, so it may keep an inner hydrogen bond that they would really open. A free ligand, or an ion with only water's ligands, usually has the mean of two or three independent searches. Any CCSD(T) value with outer waters is ωB97M-V's, plus what CCSD(T) changes in the reaction without them, in which each proton is for this counted as H₃O⁺ less H₂O. There is none if a species has another form among the waters.", "free_energies": "All methods share the terms for nuclear motion: a rigid rotor with B3LYP-D4's unscaled harmonic vibrations, from differences of its forces, with Grimme's free-rotor entropy for modes under about 100 cm⁻¹. Small imaginary wavenumbers, which waters' nearly free turns often give, count as real. The terms include the spin's multiplicity and the symmetry number, which for a complex and its clusters is that of its donors on the nearest ideal polyhedron, halved if it's chiral and its ligand isn't. A linear complex has the whole molecule's, if that is larger. Other forms, conformers and orbital degeneracy aren't counted. Solutes are at 1 mol/L, and water is the pure liquid.", "energies": "Final energies are single points by PySCF, in the def2-TZVPD basis with density fitting, in SMD's continuum of water at 25 °C, with SMD18's radii for Br and I and at least 2 Å for each metal. Elements past Kr have def2's scalar-relativistic core potentials, and there is no other relativity, no spin–orbit coupling and no counterpoise correction. The second continuum is C-PCM, with 1.2 times the van der Waals radii (1.32 Å for H, and at least 2.4 Å for metals) and no surface tensions. The values in a vacuum are on the same structures. There most ions with two or more negative charges don't bind their last electrons, which only the basis holds in. Open shells are unrestricted. Several fillings of the centre's open shell were tried where its levels lie close.", "water": "With outer waters, a water molecule's chemical potential is the step from (H₂O)₁₂ to (H₂O)₁₃, by the means of about 16 searches of each. Without them, it's that of one molecule in the continuum, at 55.34 mol/L.", "properties": "Charges, spins and Wiberg's bond orders are of ωB97M-V's orbitals in SMD, in intrinsic atomic orbitals that are built on the free atoms' Hartree–Fock orbitals. The frontier levels are that calculation's too, where the lowest empty one is often a diffuse state, and the dipole is about the centre of mass.", "tests": "Of 464 species that were searched again with twice the starts, 13 came out over 14 kJ/mol lower with outer waters, which is 2.5 powers of ten in a constant, and 13 as much higher. The largest fall was 25 kJ/mol. Of 925 searches of outer waters on ions that had several, 1 ended over 25 kJ/mol above their middle one, or the lower of two. Such a stray is left out, but wouldn't be noticed in a complex with a ligand, which nearly always has only one. In 189 reactions with no outer waters, ωB97M-V/def2-QZVPPD was 2.9 kJ/mol from the main method on average (4.2% of their free energies' mean size). In 189 reactions with no outer waters, ωB97M-V by Psi4 was 0.9 kJ/mol from the main method on average (1.3% of their free energies' mean size).", "runs": "The runs below include those on rival forms, whose warnings needn't apply to the forms that are used."}, "doubts": ["Some of these results are doubtful; see the notes after them."], "results": [{"model": "with 12 outer waters", "equation": "[Cr(H₂O)₆]³⁺ + C₂H₈N₂ ⇌ [Cr(C₂H₈N₂)(H₂O)₄]³⁺ + 2 H₂O", "known_error": "Against 553 binding constants that were measured, or follow from measured constants, ωB97M-V's values with 12 outer waters were 2.5 powers of ten off on average (50% of their mean size), with a mean error of +1.8. The other methods' average misses were: PBE0-D3(BJ) 3.3, r²SCAN-D4 2.9, CCSD(T) 2.5 (on 131). Between like-charged cases that differ only in the ion or the ligand, the 2741 changes were off by 67% of their measured mean size, and 92% of the 1754 of a power of ten or more had the right sign. Within one oxidation state, the 2708 changes were off by 67% of their measured mean size, and 92% of the 1736 of a power of ten or more had the right sign. The check of ωB97M-V, whose marks were 2 powers of ten, 50% and 85%, was missed. For the 172 with a ligand that we class, like this one, as binding by two donors, the mean error was +2.3, with a standard deviation of 1.8. For the 16 with this ion, the mean error was +0.8, with a standard deviation of 3.0. For the 21 with this ligand, the mean error was +2.8, with a standard deviation of 1.6. Too few have this case's charges to give an error for those.", "scatter": "Independent searches of one solute's outer waters scatter by about 6 kJ/mol, which here is a standard deviation of about 1.3 in the value.", "log₁₀ K of binding": {"ωB97M-V": 11.1, "PBE0-D3(BJ)": 12.3, "r²SCAN-D4": 10.1}, "agreement": "The 3 methods agree in sign, and span 2.2, or 20% of ωB97M-V's value. They share the structures and the model of the water, whose errors aren't in that spread."}, {"model": "with no outer waters", "equation": "[Cr(H₂O)₆]³⁺ + C₂H₈N₂ ⇌ [Cr(C₂H₈N₂)(H₂O)₄]³⁺ + 2 H₂O", "known_error": "Against 553 binding constants that were measured, or follow from measured constants, ωB97M-V's values with no outer waters were 9.3 powers of ten off on average (185% of their mean size), with a mean error of +9.3. The other methods' average misses were: PBE0-D3(BJ) 10.0, r²SCAN-D4 10.1, LC-ωPBE-D3(BJ) 10.4, CCSD(T) 9.1 (on 188). Between like-charged cases that differ only in the ion or the ligand, the 2741 changes were off by 121% of their measured mean size, and 93% of the 1754 of a power of ten or more had the right sign. Within one oxidation state, the 2708 changes were off by 120% of their measured mean size, and 93% of the 1736 of a power of ten or more had the right sign. The check of ωB97M-V, whose marks were 2 powers of ten, 50% and 85%, was missed. For the 172 with a ligand that we class, like this one, as binding by two donors, the mean error was +9.8, with a standard deviation of 4.6. For the 16 with this ion, the mean error was +14.1, with a standard deviation of 9.2. For the 21 with this ligand, the mean error was +5.5, with a standard deviation of 1.2. Too few have this case's charges to give an error for those.", "log₁₀ K of binding": {"ωB97M-V": 18.0, "PBE0-D3(BJ)": 19.9, "r²SCAN-D4": 18.4, "LC-ωPBE-D3(BJ)": 21.2}, "agreement": "The 4 methods agree in sign, and span 3.2, or 18% of ωB97M-V's value. They share the structures and the model of the water, whose errors aren't in that spread.", "in_another_continuum": {"ωB97M-V in C-PCM": 22.4}}], "free_energy's_parts_kJ_per_mol": {"ωB97M-V energy in a vacuum": -196.9, "ωB97M-V SMD solvation": 100.8, "B3LYP-D4 nuclear motion, with spin and symmetry": -6.6, "total with no outer waters": -102.8, "ωB97M-V change to the model with outer waters": 39.6, "total with 12 outer waters": -63.2}, "species": [{"species": "[Cr(H₂O)₆]³⁺", "spin": "quartet", "spins_tried": ["quartet"], "ωB97M-V_⟨S²⟩": 3.763, "coordination_number": 6, "shape": "octahedral", "bonds_to_the_centre": [{"donor": "H₂O", "B3LYP-D4_lengths_Å": [1.988, 1.991, 1.991, 1.993, 1.995, 1.996], "ωB97M-V_bond_orders": [0.37, 0.37, 0.37, 0.37, 0.36, 0.36]}], "ωB97M-V_charges_e": {"Cr": 1.64, "H₂O, on average": 0.23}, "ωB97M-V_spin_on_the_centre": 2.94, "most_positive_proton": {"on": "O", "ωB97M-V_charge_e": 0.457, "B3LYP-D4_bond_length_Å": 0.974}, "ωB97M-V_levels_eV": {"highest filled": -12.449, "lowest empty": -0.584}, "ωB97M-V_dipole_D": 4.31, "ωB97M-V_SMD_solvation_energy_kJ_per_mol": -1988.0, "B3LYP-D4_zero_point_energy_kJ_per_mol": 400.4, "symmetry_number": 24, "searched": {"relaxations by the learned potential": 264, "constitutions ranked by DFT": 5, "forms that DFT began to relax": 3}, "its_clusters_with_outer_waters": [{"hydrogen_bonds_given_to_the_outer_waters": 12, "hydrogen_bonds_taken_from_them": 3, "ωB97M-V_charge_on_them_e": 1.01, "B3LYP-D4_bonds_to_the_centre_Å": {"H₂O": [1.98, 1.987, 1.99, 2.017, 2.017, 2.024]}, "ωB97M-V_chemical_potential_less_that_with_no_outer_waters_kJ_per_mol": -96.3}, {"hydrogen_bonds_given_to_the_outer_waters": 12, "hydrogen_bonds_taken_from_them": 2, "ωB97M-V_charge_on_them_e": 1.02, "B3LYP-D4_bonds_to_the_centre_Å": {"H₂O": [1.986, 1.995, 1.997, 2.0, 2.007, 2.009]}, "ωB97M-V_chemical_potential_less_that_with_no_outer_waters_kJ_per_mol": -104.4}, {"hydrogen_bonds_given_to_the_outer_waters": 12, "hydrogen_bonds_taken_from_them": 2, "ωB97M-V_charge_on_them_e": 1.03, "B3LYP-D4_bonds_to_the_centre_Å": {"H₂O": [1.986, 1.988, 1.999, 2.001, 2.006, 2.012]}, "ωB97M-V_chemical_potential_less_that_with_no_outer_waters_kJ_per_mol": -103.5}]}, {"species": "C₂H₈N₂", "spin": "singlet", "most_positive_proton": {"on": "N", "ωB97M-V_charge_e": 0.289, "B3LYP-D4_bond_length_Å": 1.022}, "ωB97M-V_most_negative_donor's_charge_e": -0.72, "ωB97M-V_levels_eV": {"highest filled": -8.885, "lowest empty": 1.43}, "ωB97M-V_dipole_D": 0.48, "ωB97M-V_SMD_solvation_energy_kJ_per_mol": -39.3, "B3LYP-D4_zero_point_energy_kJ_per_mol": 288.7, "symmetry_number": 2, "searched": {"relaxations by the learned potential": 132, "constitutions ranked by DFT": 1, "forms that DFT began to relax": 5}, "its_clusters_with_outer_waters": [{"hydrogen_bonds_given_to_the_outer_waters": 0, "hydrogen_bonds_taken_from_them": 2, "ωB97M-V_charge_on_them_e": -0.24, "ωB97M-V_chemical_potential_less_that_with_no_outer_waters_kJ_per_mol": 13.5}, {"hydrogen_bonds_given_to_the_outer_waters": 1, "hydrogen_bonds_taken_from_them": 2, "ωB97M-V_charge_on_them_e": -0.2, "ωB97M-V_chemical_potential_less_that_with_no_outer_waters_kJ_per_mol": 15.6}, {"hydrogen_bonds_given_to_the_outer_waters": 1, "hydrogen_bonds_taken_from_them": 2, "ωB97M-V_charge_on_them_e": -0.24, "ωB97M-V_chemical_potential_less_that_with_no_outer_waters_kJ_per_mol": 13.2}]}, {"species": "[Cr(C₂H₈N₂)(H₂O)₄]³⁺", "spin": "quartet", "spins_tried": ["quartet"], "ωB97M-V_⟨S²⟩": 3.772, "coordination_number": 6, "shape": "octahedral", "opposite_each_other": ["H₂O and H₂O", "H₂O and amine N of C₂H₈N₂", "H₂O and amine N of C₂H₈N₂"], "bonds_to_the_centre": [{"donor": "amine N of C₂H₈N₂", "B3LYP-D4_lengths_Å": [2.053, 2.053], "ωB97M-V_bond_orders": [0.44, 0.44]}, {"donor": "H₂O", "B3LYP-D4_lengths_Å": [2.008, 2.011, 2.03, 2.031], "ωB97M-V_bond_orders": [0.35, 0.34, 0.31, 0.31]}], "ωB97M-V_charges_e": {"Cr": 1.55, "C₂H₈N₂": 0.62, "H₂O, on average": 0.21}, "ωB97M-V_spin_on_the_centre": 3.03, "most_positive_proton": {"on": "O", "ωB97M-V_charge_e": 0.454, "B3LYP-D4_bond_length_Å": 0.974}, "ωB97M-V_levels_eV": {"highest filled": -11.98, "lowest empty": -0.219}, "ωB97M-V_dipole_D": 6.4, "ωB97M-V_SMD_solvation_energy_kJ_per_mol": -1864.9, "B3LYP-D4_zero_point_energy_kJ_per_mol": 573.8, "symmetry_number": 2, "searched": {"relaxations by the learned potential": 352, "constitutions ranked by DFT": 19, "forms that DFT began to relax": 10}, "other_forms": [{"form": "[Cr(C₂H₉N₂)(OH)(H₂O)₄]³⁺", "spin": "quartet", "shape": "octahedral", "donors": {"amine N of C₂H₉N₂": 1, "H₂O": 4, "OH": 1}, "the_ligands'_movable_protons_are_on": {"amine N": 1}, "free_energy_above_it_with_no_outer_waters_kJ_per_mol": {"ωB97M-V": 4.8, "PBE0-D3(BJ)": 2.9, "r²SCAN-D4": -4.2, "LC-ωPBE-D3(BJ)": 9.1}}], "B3LYP-D4_harmonic_wavenumbers_cm⁻¹": "73 94 105 124 138 153 164 170 189 201 215 225 230 290 314 379 390 417 435 444 456 472 497 504 524 550 671 690 717 735 773 813 878 894 991 1008 1070 1098 1114 1175 1270 1310 1327 1379 1423 1456 1463 1567 1570 1585 1606 1612 1628 3080 3086 3140 3151 3446 3449 3513 3517 3705 3709 3714 3718 3776 3779 3788 3792", "B3LYP-D4_atoms_Å": "Cr 0.000 0.000 0.000; N -1.975 0.212 0.519; C -2.669 1.054 -0.495; C -1.731 2.183 -0.878; N -0.419 1.578 -1.245; H -2.021 0.660 1.442; H -2.444 -0.695 0.617; H -3.620 1.437 -0.098; H -2.884 0.417 -1.365; H -1.562 2.853 -0.023; H -2.133 2.774 -1.713; H -0.444 1.236 -2.214; H 0.327 2.281 -1.216; O -0.446 -1.308 -1.457; O 1.938 -0.081 -0.602; O 0.520 1.315 1.430; O 0.276 -1.511 1.328; H 2.203 -0.811 -1.189; H -0.403 -2.202 1.415; H 0.748 0.948 2.303; H -1.202 -1.161 -2.054; H 1.136 -1.967 1.307; H 1.194 1.987 1.225; H 2.640 0.016 0.065; H -0.460 -2.250 -1.213", "forms_compared_with_outer_waters": {"about": "Each is from its own search, and as DFT left it. Their free energies are by ωB97M-V and the learned potential's vibrations, and are unsure by about 10 kJ/mol. ", "forms": [{"form": "[Cr(C₂H₈N₂)(H₂O)₄]³⁺", "spin": "quartet", "shape": "octahedral", "donors": {"amine N of C₂H₈N₂": 2, "H₂O": 4}, "free_energy_kJ_per_mol": 0}, {"form": "[Cr(C₂H₉N₂)(OH)(H₂O)₄]³⁺", "spin": "quartet", "shape": "octahedral", "donors": {"amine N of C₂H₉N₂": 1, "H₂O": 4, "OH": 1}, "the_ligands'_movable_protons_are_on": {"amine N": 1}, "free_energy_kJ_per_mol": 10}]}, "its_clusters_with_outer_waters": [{"hydrogen_bonds_given_to_the_outer_waters": 10, "hydrogen_bonds_taken_from_them": 2, "ωB97M-V_charge_on_them_e": 0.75, "B3LYP-D4_bonds_to_the_centre_Å": {"amine N of C₂H₈N₂": [2.064, 2.071], "H₂O": [1.996, 1.999, 2.022, 2.041]}, "ωB97M-V_chemical_potential_less_that_with_no_outer_waters_kJ_per_mol": -65.8}], "the_first_cluster's_B3LYP-D4_atoms_Å": "Cr 0.000 0.000 0.000; N -1.829 0.174 0.940; C -2.733 1.024 0.123; C -1.911 2.151 -0.478; N -0.738 1.548 -1.161; H -1.681 0.601 1.859; H -2.271 -0.742 1.108; H -3.563 1.414 0.730; H -3.155 0.394 -0.673; H -1.538 2.818 0.311; H -2.510 2.749 -1.180; H -1.021 1.198 -2.080; H -0.015 2.263 -1.344; O -0.797 -1.322 -1.266; O 1.757 -0.159 -1.027; O 0.711 1.416 1.218; O 0.559 -1.417 1.329; H 1.966 -1.113 -1.257; H 0.014 -2.258 1.422; H 0.826 1.129 2.165; H -0.741 -1.089 -2.241; H 1.521 -1.684 1.312; H 1.510 1.956 0.950; H 2.584 0.164 -0.578; H -0.523 -2.278 -1.185; O 3.150 -2.076 1.160; H 3.516 -2.748 1.755; H 3.073 -2.498 0.271; O -0.026 -3.868 -0.990; H -0.340 -3.979 -0.055; H -0.474 -4.542 -1.523; O 2.398 -2.716 -1.381; H 2.887 -3.034 -2.155; H 1.575 -3.259 -1.318; O -0.658 -0.545 -3.788; H -0.557 -1.250 -4.445; H 0.165 -0.001 -3.853; O -0.885 -3.591 1.521; H -1.819 -3.272 1.493; H -0.788 -4.158 2.325; O 2.851 2.756 0.445; H 3.478 1.997 0.456; H 3.216 3.427 1.042; O 0.731 0.263 3.617; H 0.663 -0.562 3.095; H 1.564 0.186 4.108; O 1.480 3.422 -1.936; H 2.047 3.209 -1.165; H 1.655 2.712 -2.586; O 4.085 0.340 0.261; H 4.860 0.196 -0.303; H 3.939 -0.509 0.742; O 1.596 1.037 -3.524; H 1.772 0.591 -2.664; H 2.366 0.844 -4.080; O -3.331 -2.397 1.268; H -3.959 -2.460 2.005; H -3.841 -2.647 0.481; O -0.618 -5.167 3.738; H -0.041 -5.935 3.598; H -0.226 -4.703 4.495"}], "notes_on_the_results": {"doubts": ["C₂H₈N₂: In a cluster with outer waters: It has an imaginary wavenumber of 102i cm⁻¹, which was counted as real, so it may not be a minimum."]}, "run_times": ["a search by a learned potential (OrbMol-v2, with a cheap continuum), with single points by B3LYP-D4 in C-PCM water in PySCF, 3 runs (3 to 19 atoms): 18 to 192 s each on 8 vCPUs (AMD EPYC).", "relaxation of the likeliest forms by B3LYP-D4 in C-PCM water, in PySCF (19 atoms): 407 s on 8 vCPUs (AMD EPYC).", "a search by a learned potential (OrbMol-v2, with a cheap continuum), with single points and forces by B3LYP-D4 in C-PCM water in PySCF, 3 runs (19 to 31 atoms): 285 to 1,145 s each on 8 vCPUs (AMD EPYC).", "relaxation of the likeliest forms by B3LYP-D4 in C-PCM water, in PySCF, 2 runs (3 to 12 atoms): 17 to 76 s each on 4 vCPUs (AMD EPYC).", "vibrations by B3LYP-D4 in C-PCM water, in PySCF, 2 runs (3 to 12 atoms): 5 to 132 s each on 4 vCPUs (AMD EPYC).", "def2-TZVPD single points in PySCF, in four functionals in SMD water, and in ωB97M-V also in C-PCM and a vacuum, 12 runs (3 to 28 atoms): 11 to 1,402 s each on 4 vCPUs (AMD EPYC).", "vibrations by B3LYP-D4 in C-PCM water, in PySCF, 3 runs (19 to 28 atoms): 349 to 1,419 s each on 16 vCPUs (AMD EPYC, Intel Xeon).", "a search of outer waters by a learned potential (OrbMol-v2, with a cheap continuum), 8 runs (48 to 64 atoms): 456 to 1,146 s each on 32 vCPUs (AMD EPYC, Intel Xeon).", "relaxation with outer waters by B3LYP-D4 in C-PCM water, in PySCF, 6 runs (48 to 55 atoms): 734 to 1,339 s each on 16 vCPUs (AMD EPYC, Intel Xeon).", "vibrations with outer waters by B3LYP-D4 in C-PCM water, in PySCF, 16 runs (48 to 61 atoms): 1,394 to 2,544 s each on 32 vCPUs (AMD EPYC, Intel Xeon).", "def2-TZVPD single points in PySCF, in three functionals in SMD water, 6 runs (48 to 55 atoms): 549 to 2,023 s each on 16 vCPUs (AMD EPYC, Intel Xeon).", "relaxation of the likeliest forms by B3LYP-D4 in C-PCM water, in PySCF, 2 runs (28 to 31 atoms): 232 to 920 s each on 16 vCPUs (AMD EPYC, Intel Xeon).", "relaxation with outer waters by B3LYP-D4 in C-PCM water, in PySCF, 2 runs (61 to 64 atoms): 977 to 1,342 s each on 32 vCPUs (AMD EPYC).", "def2-TZVPD single points in PySCF, in three functionals in SMD water, 2 runs (61 to 64 atoms): 1,405 to 1,459 s each on 32 vCPUs (AMD EPYC)."]}